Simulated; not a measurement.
{"material": "Imm2 Cu₂SnTe₃(010) on I4₁md NbP(101)", "family": "joints between two conductors", "design": {"substrate": "NbP", "film": "Cu2SnTe3", "fit": 1}, "method": "One abrupt interface between two stoichiometric slabs in vacuum, at 0 K, with the film strained to the substrate. Indices are on the axes of each space group's standard setting. Each crystal was relaxed beforehand in r²SCAN+rVV10 in VASP. The learned potential PET-MAD ranked its faces and endings, and with D3 chose the arrangement, and but for magnetic metals and some other magnets set the film's thinning and inner displacements and each slab's far face, which DFT holds as they are. r²SCAN+rVV10 in our DFT code (PAW, 480 eV, dipole correction) relaxed up to 6 Å on each side of the interface, and the same atoms of each slab alone, for up to three pairs of endings. The values are those of the pair with the highest work of separation less the cost of its two cuts, which is the potential's less what the bare slabs gain in DFT.", "check_against_measurements": {"summary": "The works were compared with published values for 30 pairs. The 6 pairs of solid elements, whose values rest on estimated surface energies, were 0.27 J/m² off (root mean square), but the 24 of a metal on a carbide, nitride or boride, mostly measured as liquid drops and then raised by 28% (the median by which the solid metals' calculated surface energies exceed their liquids' measured surface tensions), were 1.3 J/m² too high on average, and their differences hardly beat predicting none (1.15 against 1.26 J/m²). The work functions of 41 faces, nearly all of elements, were 0.31 eV off, and 0.11 eV too low on average. Works between other compounds, and the distance, are unchecked. About a fifth of the library was added after this comparison: most of its magnets, ordered alloys and semimetals, every crystal of over 24 atoms, and those with Pr, Nd or a noble gas.", "properties": {"work of separation": {"bar": "missed, with an error in a change of 1.18 J/m², against a bar of 0.45 and 1.44 for predicting no change", "least_change_taken_as_resolved": "1.45 J/m²"}, "contact potential": {"bar": "missed, with an error in a change of 0.41 eV, against a bar of 0.30 and 0.82 for predicting no change", "least_change_taken_as_resolved": "0.45 eV"}}}, "warnings": ["Nothing tests how far the two crystals would react in time, or whether this interface could be grown. Other faces, endings or oxygen contents can give very different values."], "caution": "Some of these results are doubtful; see the notes after them.", "substrate": {"formula": "NbP", "space_group": "I4_1md", "lattice_lengths_A": [3.334, 3.334, 11.399], "face": "(101)", "cells_in_the_ending": 1, "outer_planes_before_relaxing": "P, Nb at 0.5 Å, Nb at 1.3 Å, P at 2.4 Å", "on_the_relaxed_bare_face": "each element's outermost atom lies at a depth of 0.0 Å for P and 0.5 Å for Nb", "bare_work_function_eV": 4.51}, "film": {"formula": "Cu2SnTe3", "space_group": "Imm2", "lattice_lengths_A": [4.349, 12.919, 6.039], "face": "(010)", "cells_in_the_ending": 1, "outer_planes_before_relaxing": "CuTe, SnTe at 2.3 Å", "on_the_relaxed_bare_face": "each element's outermost atom lies at a depth of 0.0 Å for Te, 0.8 Å for Cu and 2.5 Å for Sn", "note": "The lattice lengths are the unstrained crystal's, and the bare levels the strained film's.", "bare_work_function_eV": 4.28}, "fit": "4 cells of Cu₂SnTe₃(010) on 5 of NbP(101), with [20-1] along [1-5-1], in 99.0 Å² and 128 atoms; the film is strained by −1.7% and −4.2% in the plane and +2.6% along its normal", "values": {"work_of_separation_J_per_m2": 1.93, "shortest_distance_across_A": 2.19, "contact_potential_eV": -0.23}, "standard_errors": {}, "definitions": {"work_of_separation_J_per_m2": "The energy to part the interface into two relaxed slabs, with the film still strained.", "shortest_distance_across_A": "The shortest distance between an atom of the substrate and one of the film.", "contact_potential_eV": "The film's work function less the substrate's, on the bare faces that join."}, "search": ["the learned potential PET-MAD, with D3's dispersion, relaxed 32 placings of 2 pairs of endings, and has a work of separation of 2.20 J/m² for this one", "NbP ends, before relaxing and in one cell of its face, in P, Nb at 0.5 Å, Nb at 1.3 Å, P at 2.4 Å", "Cu₂SnTe₃ ends, before relaxing and in one cell of its face, in CuTe, SnTe at 2.3 Å"], "other_endings": ["in the same DFT with NbP ending in P, P at 0.8 Å, Nb at 1.3 Å, Nb at 2.1 Å, which ranks 0.93 J/m² behind: contact potential −1.22 eV and work of separation 1.17 J/m², with a bare work function of 5.50 eV for NbP and Cu–P nearest across (its joined cell's furthest atom, of Cu, moved 1.25 Å; less sure, for a rearranged joined cell)"], "bonding": "shortest distance across 2.19 Å (Cu–P, the film's atom first); contacts within 1.17 times their covalent radii and 0.7 Å of both atoms' shortest: Cu–P 4.0 per nm² at 2.19–2.33 Å, Cu–Nb 4.0 per nm² at 2.78–3.04 Å, Te–Nb 12.1 per nm² at 2.78–2.96 Å", "structure": {"cell_A": [[-8.336, -5.938, 0.0], [8.336, -5.938, 0.0], [0.0, 0.0, 38.4]], "symbols": "P Nb Nb P P Nb Nb P P Nb Nb P P Nb Nb P P Nb Nb P P Nb Nb P P Nb Nb P P Nb Nb P P Nb Nb P P Nb Nb P P Nb Nb P P Nb Nb P P Nb Nb P P Nb Nb P P Nb Nb P P Nb Nb P P Nb Nb P P Nb Nb P P Nb Nb P P Nb Nb P Te Cu Sn Te Cu Te Te Cu Sn Te Cu Te Te Cu Sn Te Cu Te Te Cu Sn Te Cu Te Te Cu Sn Te Cu Te Te Cu Sn Te Cu Te Te Cu Sn Te Cu Te Te Cu Sn Te Cu Te", "substrate_atoms": 80, "positions_from_the_learned_potential_A": [[-3.35, -4.17, 6.69], [3.34, -6.24, 7.9], [-5.0, -3.64, 8.54], [5.0, -7.71, 9.05], [-3.34, -4.96, 9.93], [3.34, -7.28, 10.96], [-5.0, -4.53, 11.77], [-3.33, -2.7, 12.3], [-3.33, -5.91, 13.1], [3.34, -8.21, 14.17], [-5.0, -5.48, 14.95], [-3.34, -3.64, 15.5], [3.34, -6.84, 16.3], [3.31, -9.14, 17.35], [5.06, -6.37, 18.13], [-3.32, -4.53, 18.56], [-0.01, -4.17, 6.69], [6.67, -6.24, 7.9], [-1.67, -3.64, 8.54], [0.0, -1.77, 9.05], [-0.0, -4.96, 9.93], [-1.67, -1.34, 10.96], [-1.67, -4.53, 11.77], [0.0, -2.7, 12.3], [0.0, -5.91, 13.1], [-1.66, -2.28, 14.17], [-1.66, -5.48, 14.96], [0.03, -3.65, 15.5], [6.67, -6.84, 16.28], [-1.63, -3.19, 17.31], [0.03, -0.39, 18.06], [0.0, -4.6, 18.62], [3.32, -4.17, 6.69], [-6.67, -6.24, 7.9], [1.67, -3.64, 8.54], [-5.0, -7.71, 9.05], [3.33, -4.96, 9.93], [1.67, -1.34, 10.96], [1.67, -4.53, 11.77], [3.33, -2.7, 12.3], [3.33, -5.91, 13.1], [1.67, -2.28, 14.15], [1.67, -5.48, 14.97], [3.31, -3.65, 15.5], [-6.67, -6.86, 16.26], [1.67, -3.17, 17.39], [-5.03, -6.33, 18.06], [3.33, -4.6, 18.62], [1.66, -10.11, 6.69], [0.0, -6.24, 7.9], [-0.0, -9.58, 8.54], [1.67, -7.71, 9.05], [-6.67, -4.96, 9.93], [0.0, -7.28, 10.96], [0.0, -10.47, 11.77], [1.67, -8.64, 12.3], [-6.67, -5.91, 13.1], [0.0, -8.21, 14.17], [-0.0, -11.42, 14.95], [1.67, -9.58, 15.49], [-0.01, -6.84, 16.3], [0.02, -9.14, 17.35], [1.67, -6.37, 18.12], [1.67, -10.54, 18.67], [-1.68, -10.11, 6.69], [-3.33, -6.24, 7.9], [5.0, -3.64, 8.54], [-1.67, -7.71, 9.05], [6.67, -4.96, 9.93], [-3.33, -7.28, 10.96], [5.0, -4.53, 11.77], [-1.67, -8.64, 12.3], [6.67, -5.91, 13.1], [-3.34, -8.22, 14.17], [5.0, -5.48, 14.96], [-1.67, -9.58, 15.5], [-3.34, -6.84, 16.28], [-3.37, -9.13, 17.31], [-1.72, -6.37, 18.12], [-1.68, -10.47, 18.56], [-6.69, -6.19, 31.71], [-0.44, -5.05, 30.92], [1.66, -1.41, 29.22], [3.74, -3.31, 29.11], [3.74, -4.57, 26.9], [-6.68, -5.97, 26.78], [3.69, -3.02, 24.87], [1.66, -1.55, 24.75], [-0.16, -4.26, 22.29], [-6.68, -6.45, 22.4], [1.67, -1.61, 19.88], [-1.41, -1.98, 19.84], [5.82, -6.19, 31.71], [-4.6, -5.05, 30.92], [5.83, -7.35, 29.22], [-0.43, -3.31, 29.11], [-0.43, -4.57, 26.9], [5.82, -5.97, 26.78], [-0.38, -3.02, 24.87], [5.8, -7.68, 24.89], [-4.69, -4.31, 22.18], [5.66, -6.02, 22.88], [6.33, -5.47, 20.53], [3.38, -7.79, 19.82], [-2.52, -6.19, 31.71], [3.73, -5.05, 30.92], [-2.5, -7.35, 29.22], [-0.43, -9.25, 29.11], [-0.43, -10.51, 26.9], [-2.52, -5.97, 26.78], [-0.41, -9.08, 24.82], [-2.49, -7.68, 24.89], [3.48, -4.25, 22.28], [-2.35, -6.02, 22.88], [-3.0, -5.48, 20.53], [-3.6, -7.92, 19.84], [1.65, -6.19, 31.71], [-0.44, -10.99, 30.92], [1.66, -7.35, 29.22], [-4.59, -3.31, 29.11], [-4.6, -4.57, 26.9], [1.65, -5.97, 26.78], [3.72, -9.09, 24.82], [1.66, -7.68, 24.97], [-0.33, -10.25, 22.18], [1.66, -6.37, 22.8], [1.67, -4.17, 20.19], [-0.05, -7.79, 19.82]], "relaxed_positions_A": [[-3.35, -4.17, 6.69], [3.34, -6.24, 7.9], [-5.0, -3.64, 8.54], [5.0, -7.71, 9.05], [-3.34, -4.96, 9.93], [3.34, -7.28, 10.96], [-5.0, -4.53, 11.77], [-3.33, -2.7, 12.3], [-3.33, -5.91, 13.1], [3.33, -8.21, 14.18], [-5.0, -5.47, 14.96], [-3.33, -3.64, 15.5], [3.34, -6.85, 16.32], [3.33, -9.14, 17.37], [5.03, -6.38, 18.17], [-3.32, -4.56, 18.6], [-0.01, -4.17, 6.69], [6.67, -6.24, 7.9], [-1.67, -3.64, 8.54], [0.0, -1.77, 9.05], [-0.0, -4.96, 9.93], [-1.67, -1.34, 10.96], [-1.67, -4.53, 11.77], [0.0, -2.7, 12.3], [0.0, -5.91, 13.1], [-1.66, -2.27, 14.17], [-1.66, -5.48, 14.97], [0.02, -3.65, 15.49], [6.67, -6.84, 16.3], [-1.62, -3.19, 17.34], [0.04, -0.42, 18.09], [0.03, -4.58, 18.62], [3.32, -4.17, 6.69], [-6.67, -6.24, 7.9], [1.67, -3.64, 8.54], [-5.0, -7.71, 9.05], [3.33, -4.96, 9.93], [1.67, -1.34, 10.96], [1.67, -4.53, 11.77], [3.33, -2.7, 12.3], [3.33, -5.91, 13.1], [1.67, -2.27, 14.16], [1.67, -5.48, 14.97], [3.32, -3.65, 15.49], [-6.67, -6.85, 16.28], [1.67, -3.17, 17.37], [-5.04, -6.36, 18.09], [3.3, -4.58, 18.62], [1.66, -10.11, 6.69], [0.0, -6.24, 7.9], [0.0, -9.58, 8.54], [1.67, -7.71, 9.05], [-6.67, -4.96, 9.93], [0.0, -7.28, 10.96], [0.0, -10.47, 11.77], [1.67, -8.64, 12.3], [-6.67, -5.91, 13.1], [0.0, -8.21, 14.18], [-0.0, -11.41, 14.96], [1.67, -9.59, 15.5], [-0.0, -6.85, 16.32], [0.01, -9.14, 17.37], [1.67, -6.4, 18.16], [1.67, -10.55, 18.68], [-1.68, -10.11, 6.69], [-3.33, -6.24, 7.9], [5.0, -3.64, 8.54], [-1.67, -7.71, 9.05], [6.67, -4.96, 9.93], [-3.33, -7.28, 10.96], [5.0, -4.53, 11.77], [-1.67, -8.64, 12.3], [6.67, -5.91, 13.1], [-3.34, -8.21, 14.17], [5.0, -5.48, 14.97], [-1.67, -9.57, 15.5], [-3.33, -6.84, 16.3], [-3.38, -9.13, 17.33], [-1.7, -6.38, 18.17], [-1.69, -10.5, 18.6], [-6.68, -6.13, 31.77], [-0.43, -4.99, 30.98], [1.67, -1.36, 29.28], [3.75, -3.26, 29.17], [3.74, -4.52, 26.96], [-6.68, -5.92, 26.84], [3.71, -2.98, 24.92], [1.66, -1.53, 24.86], [-0.18, -4.2, 22.31], [-6.68, -6.43, 22.51], [1.67, -1.63, 19.99], [-1.44, -1.99, 19.86], [5.82, -6.13, 31.77], [-4.6, -4.99, 30.98], [5.84, -7.29, 29.28], [-0.42, -3.26, 29.17], [-0.43, -4.52, 26.96], [5.83, -5.92, 26.84], [-0.39, -2.98, 24.92], [5.8, -7.64, 24.98], [-4.69, -4.31, 22.26], [5.63, -6.03, 22.91], [6.37, -5.45, 20.57], [3.38, -7.85, 19.85], [-2.51, -6.13, 31.77], [3.74, -4.99, 30.98], [-2.5, -7.29, 29.28], [-0.42, -9.19, 29.17], [-0.43, -10.46, 26.96], [-2.51, -5.92, 26.84], [-0.39, -9.04, 24.88], [-2.48, -7.64, 24.98], [3.5, -4.19, 22.32], [-2.31, -6.03, 22.91], [-3.04, -5.45, 20.57], [-3.56, -7.93, 19.86], [1.66, -6.13, 31.77], [-0.43, -10.93, 30.98], [1.67, -7.29, 29.28], [-4.59, -3.26, 29.17], [-4.59, -4.52, 26.96], [1.66, -5.92, 26.84], [3.71, -9.04, 24.88], [1.66, -7.6, 25.01], [-0.33, -10.24, 22.26], [1.66, -6.32, 22.8], [1.67, -4.2, 20.23], [-0.04, -7.85, 19.85]], "largest_force_eV_per_A": 0.04}, "notes_on_the_results": {"warnings": ["Cu₂SnTe₃ has few states at its Fermi level, which its faces, strain or doping can therefore move, and it's calculated without spin–orbit coupling.", "The joined cell has rearranged, moving an atom of Cu in Cu₂SnTe₃ by 3.3 Å, and another search could end elsewhere.", "The crystals have begun to react or mix, and the values include that. These atoms have lost at least half of their shortest bonds to their own crystal, and are bonded to the other: 2 Te of Cu₂SnTe₃ (from Cu to Nb) and 1 Cu of Cu₂SnTe₃ (from Te to P)."]}, "run_times": ["structure search with the learned potential PET-MAD and D3 (128 atoms): 225 s on 16 vCPUs (AMD EPYC).", "r²SCAN+rVV10 relaxation of a slab in our DFT code, 5 runs (48 to 128 atoms): 69 to 398 s each on 16 vCPUs (AMD EPYC).", "r²SCAN+rVV10 single point of a slab in our DFT code, 2 runs (128 atoms): 333 to 421 s each on 60 vCPUs (AMD EPYC, Intel Xeon).", "r²SCAN+rVV10 single point of a slab in our DFT code, 3 runs (48 to 80 atoms): 93 to 193 s each on 16 vCPUs (AMD EPYC)."]}